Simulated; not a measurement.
{"formula": "NbNi3", "space_group": "Pmmn", "property": "relaxed structure and ground state", "method": {"name": "BLYP", "program": "dft", "in_general": "The crystal is relaxed with density functional theory in a plane-wave PAW code, using BLYP, a GGA functional, with spin. DFT starts from a learned potential's guess (PET-MAD or PET-OMat) where that lies near the starting structure, and from the starting structure too where the guess goes far. A few collinear magnetic orders are tried wherever a moment survives, and the relaxation keeps the starting symmetry unless such an order lowers it. All this is at 0 K, for perfectly ordered crystals, without zero-point energy, spin–orbit coupling, a Hubbard U or long-range dispersion forces."}, "structure": {"origin_choice": 2, "cell": {"a": 4.328, "b": 5.188, "c": 4.615}, "sites": [["Nb", "2a", 0.25, 0.25, 0.1511], ["Ni", "2b", 0.25, 0.75, 0.1793], ["Ni", "4e", 0.25, 0.0001, 0.66]], "relaxed_in": "BLYP", "starting_structure": "a measured one from the Crystallography Open Database", "before_relaxation": {"space_group": "Pmmn", "origin_choice": 2, "cell": {"a": 4.25, "b": 5.11, "c": 4.54}, "sites": [["Nb", "2a", 0.25, 0.25, 0.167], ["Ni", "2b", 0.25, 0.75, 0.167], ["Ni", "4e", 0.25, 0, 0.667]]}}, "values": {"volume_Å3_per_atom": 12.95, "density_g_per_cm3": 8.62, "formation_energy_eV_per_atom": -0.313, "band_gap_eV": 0.0, "magnetic_order": "none"}, "measured": ["Measured at an unlisted temperature: a = 4.250 Å, b = 5.110 Å and c = 4.540 Å (Zhurnal Neorganicheskoi Khimii 3, 1626, 1958; COD 1522733). The relaxed volume is 5.1% larger. In the measured cell, the relaxed fractional coordinates put every atom within 0.08 Å of its measured place."], "notes_on_the_results": {"notes": ["Relaxed NbNi₃: space group Pmmn, 8 atoms in the primitive cell, 12.95 Å³ per atom, 8.62 g/cm³", "Neighbours: Nb has 12 Ni at 2.60 to 2.68 Å [anticuboctahedron]. Ni1 has 8 Ni (2 at 2.57, 4 at 2.63 and 2 at 2.72 Å) and 4 Nb (2 at 2.60 and 2 at 2.65 Å) [anticuboctahedron]. Ni2 has 8 Ni at 2.57 to 2.72 Å and 4 Nb (1 at 2.61, 2 at 2.67 and 1 at 2.68 Å) [anticuboctahedron]. The shortest Nb–Nb distance is 3.65 Å.", "Formation energy: −0.313 eV per atom, from bcc Nb (space group Im-3m) and ferromagnetic fcc Ni (space group Fm-3m).", "Magnetism: no moments. No lower state came from starting with parallel spins.", "Band gap (BLYP): none, so it is a metal. The density of states at the Fermi level, averaged over about 0.1 eV, is 0.70 per eV per atom."]}, "run_times": {"this_calculation": ["BLYP single point, 5 runs (8 atoms): from 9 s (96 k-points, spin-polarised) to 18 s (300 k-points, spin-polarised, light settings) on 4 vCPUs (Intel Xeon), summing to 75 s.", "BLYP relaxation (8 atoms, 420 k-points, 6 steps): 31 s on 4 vCPUs (Intel Xeon).", "BLYP single point with band energies (8 atoms, 420 k-points, bands at 360 k-points): 15 s on 4 vCPUs (AMD EPYC).", "Together these used 8.1 vCPU-minutes."]}}